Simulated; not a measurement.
{"formula": "NiRh4IrGa2", "space_group": "P4/mmm", "property": "Mössbauer parameters", "of": {"nucleus": "193Ir"}, "method": {"name": "r²SCAN", "program": "dft", "known_error": "These runs use the DFT code's usual PAW data, as the ground state did."}, "notes": ["The hyperfine field rests on the calculated magnetic order, leaves out its orbital and dipolar parts, which can be as large, and isn't given as a value. It has hardly been tested at this nucleus, and may be several times off.", "Spin–orbit coupling is left out, which can move the gradients at and beside Ir. In our tests it moved some heavy elements' by next to nothing, and Bi's in Bi₂Se₃ by over half.", "The gradients are those of the magnetic state, whose order, uneven filling of the orbitals or slight distortion can give a site a gradient or an asymmetry that the structure's symmetry forbids.", "The remaining notes are on the crystal's structure and ground state.", "r²SCAN can give a metal moments that are too large, or that the real one lacks, and can choose the wrong order."], "caution": "The crystal's structure or ground state is in some doubt; see the notes after the results.", "values": {"sites": {"Ir": {"isomer_shift_mm_per_s": 0.12, "quadrupole_splitting_mm_per_s": -1.17, "Vzz_1e21_V_per_m2": -7.56, "asymmetry": 0, "Vzz_axis": "along c", "contact_hyperfine_field_T": null}}}, "structure": {"cell": {"a": 3.89, "c": 7.104}, "sites": [["Ni", "1a", 0, 0, 0], ["Rh", "4i", 0, 0.5, 0.2417], ["Ir", "1d", 0.5, 0.5, 0.5], ["Ga", "1b", 0, 0, 0.5], ["Ga", "1c", 0.5, 0.5, 0]], "relaxed_in": "r²SCAN", "starting_structure": "a calculated one from the Open Quantum Materials Database"}, "ground_state": {"method": "r²SCAN", "program": "dft", "energy_above_hull_meV_per_atom": 103, "magnetic_order": "antiferromagnetic", "kind_of_order_is_decided_in_this_method": false}, "notes_on_the_results": {"notes": ["The parameters are for atoms at rest. Velocities are for the γ ray of 73 keV. The splitting has the sign of eQVzz, for the ground level's tabulated quadrupole moment Q of +751 mb (Stone, IAEA, INDC(NDS)-0833, 2021).", "At Ir the calculation gives a contact hyperfine field of zero.", "By Löwdin's projections in the DFT code, Ir's d orbitals hold 7.86 electrons, and dxy + dx²−y² − (dxz + dyz)/2 − dz² is 0.00, with z along the axis of Vzz. These counts move charge from anions to cations, so they compare only between sites with like neighbours, and to about 0.03 electron. A positive imbalance makes Vzz more positive, but uneven p orbitals, which aren't counted, often outweigh it.", "The isomer shift is against Ir metal, from the density at the nucleus by a straight line that is fitted to the measured shifts of 7 sites. So few sites make the known error itself unsure, and five of them are complex ions, which we calculated in salts of our own choice.", "The remaining notes are on the crystal's structure and ground state.", "The magnetic order is undecided, since the lowest states are too close to rank with confidence."]}, "run_times": {"this_property": ["r²SCAN single point with electric field gradients (16 atoms, 864 k-points, spin-polarised): 75 s on 16 vCPUs (Intel Xeon).", "r²SCAN single point with electric field gradients on a coarser k-mesh as a check (16 atoms, 400 k-points, spin-polarised): 4.3 min on 4 vCPUs (Intel Xeon).", "r²SCAN single point (16 atoms, 400 k-points, spin-polarised): 44 s on 16 vCPUs (AMD EPYC).", "Together these used 49 vCPU-minutes."]}}